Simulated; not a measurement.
{"formula": "NbFe6Ge6", "space_group": "P6/mmm", "property": "pair of antisites", "of": {"defect": "Fe and Nb on each other's sites", "charge": 0}, "method": {"name": "r²SCAN supercell, relaxed in a fixed cell", "program": "dft", "known_error": "It wasn't checked against measurement; in our tests larger cells changed it by up to 0.52 eV, and may change it by more where the two atoms aren't neighbours or leave their sites."}, "notes": ["Two nearby atoms of unlike elements, from among Fe, Ge and Nb, were exchanged in an antiferromagnetic supercell of 52 atoms that repeats every 9.5 Å, and all atoms were relaxed in the fixed cell.", "An element's sites are numbered in the order in which the structure lists them.", "The remaining notes are on the crystal's structure and ground state.", "r²SCAN puts the magnetic metals Cr, Fe and Co too low in energy beside many of their compounds, so one that has been made can seem unstable, most of all where that element is among its competing phases.", "r²SCAN can give a metal moments that are too large, or that the real one lacks, and can choose the wrong order."], "values": {"energy_to_exchange_two_nearby_atoms_eV": 2.36}, "structure": {"cell": {"a": 5.017, "c": 8.115}, "sites": [["Nb", "1a", 0, 0, 0], ["Fe", "6i", 0.5, 0, 0.2497], ["Ge", "2c", "1/3", "2/3", 0], ["Ge", "2d", "1/3", "2/3", 0.5], ["Ge", "2e", 0, 0, 0.333]], "relaxed_in": "r²SCAN", "starting_structure": "a calculated one from the Materials Project"}, "ground_state": {"method": "r²SCAN", "program": "dft", "energy_above_hull_meV_per_atom": 11, "magnetic_order": "antiferromagnetic"}, "notes_on_the_results": {"notes": ["The cheapest pair that stays exchanged is Fe–Nb (3.22 Å), whose exchange takes 2.36 eV.", "The mean distance to the atoms that were nearest to each site goes from 2.52 to 2.59 Å with Nb on Fe's site (4 Fe and 6 Ge) and from 2.85 to 2.85 Å with Fe on Nb's site (8 Ge, which end at 2.62 to 2.97 Å).", "The exchanged atoms' moments: Fe +3.1 μB, against +2.5 on its own site. Each is counted in a sphere whose size follows the atom's shortest bond, so part of a change can come from that. It has a net moment of 1.82 μB.", "A learned potential (PET-OMat) gave DFT its first guesses, and found no other low minimum by pushing the atoms around this pair, leaving aside any in which it goes back. Also relaxed: Fe–Ge1 (2.49 Å), 0.09 eV higher; Ge3–Nb (2.70 Å), 0.27 eV higher; Fe–Ge3 (2.60 Å), 0.59 eV higher; Fe–Ge2 (4.34 Å), 0.64 eV higher; Ge2–Nb (4.99 Å), 1.04 eV higher; Ge1–Nb (2.90 Å), 1.13 eV higher. Part of that comparison is only on the relaxation's coarser k-points. Fe–Ge2 (2.49 Å) doesn't count, since on relaxing one of the two atoms goes back to its own site."]}, "run_times": {"this_property": ["The learned potential PET-OMat, relaxations of a supercell with an antisite pair, 2 runs (52 atoms): 24 s (1 defect position) and 35 s (7 defect positions) on 16 vCPUs (AMD EPYC).", "r²SCAN relaxation in a fixed cell, 5 runs (52 atoms, 3×3×3 k-mesh, spin-polarised): from 7 s (5 steps) to 11 s (9 steps) on one H100 GPU, summing to 39 s.", "r²SCAN relaxation in a fixed cell, 6 runs (52 atoms, 3×3×3 k-mesh, spin-polarised): from 87 s (4 steps) to 3.8 min (12 steps) on 16 vCPUs, summing to 13 min.", "r²SCAN single point, 16 runs (spin-polarised): from 49 s (13 atoms, 108 k-points) to 7.9 min (52 atoms, 3×3×3 k-mesh) on 4 vCPUs, summing to 66 min.", "r²SCAN single point, 3 runs (52 atoms, spin-polarised): from 87 s (3×3×3 k-mesh) to 5.4 min (6×6×6 k-mesh) on 16 vCPUs (AMD EPYC), summing to 12 min.", "r²SCAN single point (52 atoms, 6×6×6 k-mesh, spin-polarised): 16 s on one H100 GPU.", "Together these used 11 vCPU-hours and 55 s of an H100.", "Its runs, timed or not, include those on the perfect crystal."]}}